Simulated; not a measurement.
{"formula": "CdSc2Se4", "space_group": "Fd-3m", "property": "point defect", "of": {"defect": "Se vacancy"}, "method": {"name": "HSE06 supercell at one k-point, with the atoms held where r²SCAN+rVV10 left them after a search in PBEsol, and corrected for its size", "program": "VASP 6.6.1, with our DFT code for the band gap and the permittivities, and pydefect 0.10.1 for the correction", "known_error": "Seven anion vacancies' levels were 0.5 eV from measured ones on average."}, "notes": ["Charges from +2 to 0 were calculated, in a supercell of 56 atoms whose images lie 11.2 Å apart. There, at one mean-value k-point, away from Γ, VASP relaxed eight defect structures with PBEsol, and then, with r²SCAN+rVV10, the best at each charge that the defect held. A relaxation stops, often at its first step in the second functional, once it is predicted to gain under 4 meV more in the first or 8 meV in the second, and that gain is counted. One that runs out of steps may have up to 50 meV left. The size correction (after Kumagai and Oba) uses a static permittivity of 15.5.", "Only the nearest neighbours are listed, so longer bonds may be left out."], "caution": "Some of these results are doubtful; see the notes after them.", "structure": {"origin_choice": 2, "cell": {"a": 11.229}, "sites": [["Cd", "8a", 0.125, 0.125, 0.125], ["Sc", "16d", 0.5, 0.5, 0.5], ["Se", "32e", 0.2596, 0.2596, 0.2596]], "relaxed_in": "r²SCAN+rVV10", "starting_structure": "a calculated one from the Materials Project"}, "values": {"host_band_gap_eV": 1.36, "stable_charges": [2, 0], "further_charges_may_be_stable": true, "transition_levels": [{"charges": "+2/0", "above_valence_band_eV": 1.2, "below_conduction_band_eV": 0.15}]}, "ground_state": {"method": "r²SCAN+rVV10", "program": "our DFT code", "energy_above_hull_meV_per_atom": 0, "magnetic_order": "none"}, "notes_on_the_results": {"notes": ["VASP then ran HSE06 on two of the defect's structures and on the perfect cell, with the atoms held. Those are the states that were stable in r²SCAN or might become so, and the hybrid hasn't tested any other charge. The valence-band top is the perfect cell's highest level, moved by r²SCAN's step from its k-point to the true top, and the gap of 1.4 eV is HSE06's by our DFT code.", "As the Fermi level rises through the gap, the defect's charge goes from +2 to 0. (+2/0) lies 1.20 eV above the valence-band top and 0.15 eV below the conduction-band bottom. It takes more than one electron at once, but there the charge +1 lies 0.10 eV higher by a hydrogen-like estimate, so near that a negative U isn't shown. No negative state was found to be stable in the gap.", "Counting from the valence-band top, the study from r²SCAN+rVV10's energies, in the same gap, has (+2/0) at 1.01 eV.", "At a charge of +2, its nearest Cd (at first 2.62 Å away) moves about 0.8 Å outwards, and its 3 nearest Sc (at first 2.70 Å away) move about 0.4 Å outwards. At a charge of 0, one Cd atom nearby moves 1.5 Å towards the site, and then has 3 Se at 3.26 to 3.38 Å and 3 Sc at 3.55 to 3.64 Å.", "No run was made at a negative charge, since the search stops where PBEsol shows no level of the defect's own for more electrons, so such a state isn't ruled out.", "The remaining notes are on the crystal's structure and ground state.", "At its size, the gap in r²SCAN+rVV10 is typically 20 to 40% too narrow, by our tests, and can be under half the real one."]}, "run_times": {"this_property": ["Our DFT code, r²SCAN single point, 2 runs (14 atoms): 6 s (3×3×3 k-mesh) and 10 s (5×5×5 k-mesh) on 4 vCPUs (AMD EPYC).", "Our DFT code, r²SCAN single point with band energies, 2 runs (14 atoms, 4×4×4 k-mesh): 10 s (bands at 2 k-points) and 20 s (bands at 32 k-points) on 4 vCPUs (AMD EPYC).", "Our DFT code, HSE06 single point (14 atoms, 4×4×4 k-mesh): 33 s on 16 vCPUs (AMD EPYC 9R45).", "Our DFT code, r²SCAN single point with band energies (14 atoms, 4×4×4 k-mesh, bands at 4 k-points): 5 s on 4 vCPUs (AMD EPYC 9R45).", "Our DFT code, r²SCAN DFPT Γ-point phonons, permittivity and Born charges with their ground state (14 atoms, 4×4×4 k-mesh, 6×6×6 k-mesh for the density and further k-points of its own for the field's response): 2.4 min on 4 vCPUs (Intel Xeon 6975P-C).", "pydefect, finite-size charge corrections, 7 runs: 2 to 3 s each on 4 vCPUs, summing to 18 s.", "Its runs, timed or not, include those on the perfect crystal, and the semilocal search for the defect's structures."]}}